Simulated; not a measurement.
{"material": "amorphous SiO₂/largely crystalline HfO₂ with an oxide layer of 75% Dy and 25% Sn", "family": "dipole layers between amorphous silica and largely crystalline hafnia", "design": {"dopant": "Dy", "codopant": "Sn", "share": 25}, "added_cations_1e14_per_cm2": {"Dy": 5.44, "Sn": 1.81}, "method": "Learned potentials made this structure. NEP89 quenched the two films, and PET-MAD relaxed them, and then, with every mass set to 25 u, melted the middle of the stack at 5000 K, held it at 3200 K for 4.5 ps, cooled it to 1400 K in 9 ps and then to 100 K, and relaxed it. r²SCAN in our DFT code at 500 eV (PAW, Γ point, dipole correction) then relaxed it for up to 12 steps, towards 0.12 eV/Å. Atoms tagged 0 stayed where the potentials put them, and those tagged 2 moved as one body. The undoped stacks' and crystalline oxides' values were calculated beforehand in our DFT code, with the same PAW files. A threshold shift is the vacuum step of a blank, which is the same stack with a layer of HfO₂, less this stack's. The learned potential is poor for open 4f shells, so it melted Y in place of Dy, and only the DFT relaxation tells the two apart. There Dy is trivalent, with its 4f electrons held in the core, so their levels are left out of the gap.", "check_against_measurements": "This method missed its check: for six elements, differences between mean shifts were 0.32 V off, where 0.25 was allowed and predicting no change gives 0.44. That supports a large change's direction, and not its size. The other quantities are unchecked. Measured with Dy alone, in other stacks: about −0.25 V from a 1 nm cap, of which an unknown share reached the interface (Van Elshocht et al., Journal of Vacuum Science and Technology B 27, 209, 2009). No measured shift was compared for Sn.", "limits": "There is no silicon channel, gate metal or fixed charge, and the layer was put at the interface by hand. The potentials have no explicit long-range electrostatics. PET-MAD's energies favour large dipoles more than r²SCAN's do, so it probably exaggerates differences between layers. The slab's free faces can set its gap. The melt's height is fixed by an assumed volume for each oxide, which the added thickness mostly repeats.", "note": "This is one small glass. Its step scatters from glass to glass by 0.6 to 1.2 V, depending on the layer, so only the mean of many is a prediction. A state's shares are as our DFT code divides it among the atoms, and another division would give other shares.", "caution": "Some of these results are doubtful; see the notes after them.", "zero_of_the_shifts": "The blank only adds HfO₂ to HfO₂, which should shift nothing, yet its vacuum step lies 0.26 ± 0.05 V from that of the stack with no layer, for an unknown cause. So the zero of these shifts is unsure by about that much, and those from the blank were mostly more negative than the measured ones. This layer's mean shift is negative from the blank and positive from the stack with no layer, so the calculation doesn't show which way it moves a threshold.", "threshold_shift_of_all_cells_V": {"mean": -0.245, "standard_error": 0.073, "cells": 123, "mean_from_the_stack_with_no_layer": 0.01}, "r2SCAN": {"vacuum_step_hafnia_less_silica_eV": -1.587, "slab_gap_eV": 3.769, "highest_filled_state_shares": {"O": 0.95, "Si": 0.02, "Hf": 0.01, "Dy": 0.03, "Sn": 0.0}, "lowest_empty_state_shares": {"O": 0.58, "Si": 0.02, "Hf": 0.07, "Dy": 0.07, "Sn": 0.26}, "threshold_shift_V": -0.274, "largest_force_left_eV_per_angstrom": 0.053, "dopants": {"Dy": {"effective_coordination_number": 5.18, "oxygen_bond_angstrom": 2.268, "share_of_its_oxygens_on_Si": 0.48, "share_of_its_oxygens_on_Hf": 0.35}, "Sn": {"effective_coordination_number": 5.15, "oxygen_bond_angstrom": 2.044, "share_of_its_oxygens_on_Si": 0.45, "share_of_its_oxygens_on_Hf": 0.36}}, "Si_O_Si_bridges": 42, "oxygens_on_one_Si": 12, "O_O_bonds": 0}, "structure_from_the_learned_potentials": {"cell_angstrom": [10.5, 10.5, 29.0], "elements": "O O O O Si O Si O O O O O Si O O Si Si Si O Si Si O O O Si O Si O O Si O O O Si O O O O O Si Si O O Si O O O O O Si Si O O O O O O Si Si O Si O O O Si Si O O Si O O Si O Hf Hf O O O O O O O O O O O O Hf O O Hf Hf O O O Hf Hf O O Hf O Hf Hf O Hf Hf Hf Hf O O Hf O Hf O O O O O O O O O O Hf O O O O Hf Hf Hf Hf O O O O Hf O Hf O O Hf O O O O Dy O O O Sn Sn Dy Dy O O Dy O O O Dy O Dy O O", "tags": "010011110010000101000110111100010010000011101100100010111111000110101101212112222211122112221222111211121121112222121111211121222112122222212111111111111111111111111", "positions_angstrom": [[7.958, 3.794, 7.587], [6.005, 8.493, 10.025], [5.118, 6.359, 5.287], [9.864, 5.05, 6.036], [2.943, 9.636, 9.515], [0.576, 2.822, 9.459], [2.786, 3.518, 11.318], [5.543, 10.434, 11.651], [9.252, 0.925, 7.738], [0.346, 1.408, 5.605], [4.389, 3.441, 11.676], [6.62, 9.999, 7.601], [1.799, 3.466, 8.549], [5.679, 4.941, 7.376], [5.818, 0.955, 5.428], [9.789, 7.486, 12.345], [1.825, 1.175, 6.283], [5.054, 8.919, 11.305], [1.164, 7.209, 6.494], [4.845, 2.131, 5.978], [5.746, 4.946, 5.743], [6.225, 3.519, 9.627], [6.683, 2.331, 11.914], [1.703, 10.051, 6.288], [0.982, 1.472, 10.267], [4.24, 0.698, 16.478], [8.082, 5.556, 11.378], [6.591, 4.943, 11.719], [5.318, 7.782, 7.616], [0.31, 5.913, 7.068], [3.46, 8.271, 5.942], [1.747, 2.234, 11.547], [8.858, 8.914, 8.767], [5.643, 9.071, 8.55], [10.213, 0.465, 10.184], [2.117, 8.838, 8.367], [7.311, 4.863, 5.278], [4.976, 3.59, 5.226], [1.847, 2.175, 7.571], [2.095, 8.552, 6.768], [9.206, 7.39, 9.383], [8.851, 7.679, 15.433], [7.726, 0.449, 10.23], [9.296, 1.217, 6.109], [9.272, 4.496, 11.541], [2.907, 3.818, 9.681], [4.357, 10.012, 8.868], [9.771, 6.56, 8.093], [8.035, 6.383, 9.939], [6.4, 3.652, 8.06], [5.002, 7.804, 6.016], [8.697, 2.614, 5.533], [10.153, 7.584, 10.731], [8.28, 0.032, 5.559], [1.701, 9.842, 14.448], [9.688, 8.926, 13.082], [2.243, 4.553, 12.43], [8.969, 0.057, 9.174], [6.986, 0.716, 11.7], [3.454, 8.867, 10.875], [6.719, 10.214, 5.964], [3.318, 1.574, 5.705], [5.481, 2.404, 7.489], [0.369, 1.852, 13.965], [0.693, 0.612, 14.895], [8.514, 4.124, 6.09], [2.199, 0.513, 9.807], [6.064, 8.851, 5.339], [5.934, 3.57, 11.192], [5.295, 7.937, 12.554], [1.253, 4.799, 7.8], [5.19, 7.531, 14.146], [6.348, 2.456, 21.95], [8.787, 9.541, 19.528], [7.813, 2.454, 23.342], [1.51, 1.116, 16.267], [10.264, 4.264, 20.116], [1.095, 5.957, 21.953], [1.095, 9.461, 21.95], [1.098, 2.46, 21.959], [9.071, 9.47, 21.752], [3.859, 7.71, 23.709], [5.329, 2.497, 18.186], [2.433, 0.793, 19.741], [2.186, 4.0, 15.475], [6.665, 4.202, 23.772], [3.822, 9.471, 21.753], [1.01, 0.664, 18.322], [2.591, 2.743, 17.97], [3.857, 4.208, 23.719], [5.235, 7.705, 22.243], [7.817, 5.953, 23.341], [7.805, 4.101, 19.456], [1.42, 7.709, 23.762], [9.073, 2.457, 21.76], [5.229, 0.707, 22.242], [6.231, 4.378, 18.223], [3.629, 7.299, 14.575], [6.818, 3.982, 16.406], [10.479, 0.71, 22.244], [4.963, 0.633, 19.997], [6.272, 7.706, 18.529], [3.596, 9.493, 19.626], [6.67, 7.704, 23.768], [3.595, 5.959, 19.66], [6.048, 0.54, 17.767], [7.818, 9.458, 23.338], [3.813, 2.463, 19.639], [10.182, 0.7, 20.101], [2.282, 9.472, 17.997], [2.567, 5.957, 23.338], [6.344, 9.456, 21.953], [2.566, 2.458, 23.347], [9.105, 4.208, 23.716], [4.87, 9.213, 17.989], [1.413, 0.707, 23.771], [2.469, 4.182, 19.991], [4.988, 6.027, 18.135], [10.219, 7.661, 20.022], [10.268, 5.884, 18.088], [9.104, 0.706, 23.717], [7.39, 9.328, 17.955], [4.998, 4.237, 20.078], [8.907, 6.002, 19.561], [6.662, 0.707, 23.768], [2.472, 7.738, 19.83], [3.855, 0.71, 23.715], [1.417, 4.211, 23.774], [10.482, 7.71, 22.24], [9.006, 2.445, 19.667], [1.04, 7.655, 18.32], [10.481, 4.206, 22.248], [7.606, 0.47, 13.169], [9.072, 5.959, 21.756], [9.109, 7.711, 23.709], [3.825, 5.954, 21.756], [2.566, 9.461, 23.337], [3.822, 2.462, 21.761], [5.229, 4.203, 22.247], [7.719, 7.736, 19.929], [6.346, 5.952, 21.957], [1.121, 4.254, 18.509], [4.988, 7.729, 20.131], [1.365, 7.79, 16.289], [4.672, 3.081, 14.765], [7.04, 0.913, 16.085], [0.007, 3.91, 13.245], [7.736, 0.974, 19.169], [10.407, 2.49, 18.199], [5.748, 8.72, 15.096], [3.235, 2.385, 16.055], [0.188, 8.282, 14.796], [3.306, 9.153, 15.979], [7.826, 5.752, 15.439], [10.276, 9.499, 18.202], [8.32, 6.75, 12.491], [7.847, 9.648, 14.897], [2.252, 5.914, 18.127], [7.521, 6.165, 17.894], [8.616, 4.04, 14.384], [6.894, 2.587, 14.67], [9.922, 10.242, 15.435], [3.596, 5.006, 14.197], [5.854, 6.068, 14.417], [0.317, 6.675, 13.37]]}, "structure_after_r2SCAN": {"cell_angstrom": [10.5, 10.5, 29.0], "elements": "O O O O Si O Si O O O O O Si O O Si Si Si O Si Si O O O Si O Si O O Si O O O Si O O O O O Si Si O O Si O O O O O Si Si O O O O O O Si Si O Si O O O Si Si O O Si O O Si O Hf Hf O O O O O O O O O O O O Hf O O Hf Hf O O O Hf Hf O O Hf O Hf Hf O Hf Hf Hf Hf O O Hf O Hf O O O O O O O O O O Hf O O O O Hf Hf Hf Hf O O O O Hf O Hf O O Hf O O O O Dy O O O Sn Sn Dy Dy O O Dy O O O Dy O Dy O O", "tags": "010011110010000101000110111100010010000011101100100010111111000110101101212112222211122112221222111211121121112222121111211121222112122222212111111111111111111111111", "positions_angstrom": [[7.958, 3.794, 7.587], [6.045, 8.547, 10.022], [5.118, 6.359, 5.287], [9.864, 5.05, 6.036], [2.946, 9.623, 9.514], [0.632, 2.856, 9.529], [2.876, 3.582, 11.149], [5.498, 10.61, 11.507], [9.252, 0.925, 7.738], [0.346, 1.408, 5.605], [4.447, 3.6, 11.644], [6.62, 9.999, 7.601], [1.799, 3.466, 8.549], [5.679, 4.941, 7.376], [5.818, 0.955, 5.428], [9.914, 7.502, 12.18], [1.825, 1.175, 6.283], [5.088, 9.056, 11.257], [1.164, 7.209, 6.494], [4.845, 2.131, 5.978], [5.746, 4.946, 5.743], [6.268, 3.544, 9.625], [6.73, 2.395, 11.904], [1.703, 10.051, 6.288], [1.044, 1.48, 10.306], [4.167, 1.031, 16.064], [8.135, 5.631, 11.32], [6.668, 4.994, 11.729], [5.318, 7.782, 7.616], [0.31, 5.913, 7.068], [3.46, 8.271, 5.942], [1.98, 2.242, 11.485], [8.858, 8.914, 8.767], [5.643, 9.071, 8.55], [10.243, 0.504, 10.177], [2.117, 8.838, 8.367], [7.311, 4.863, 5.278], [4.976, 3.59, 5.226], [1.847, 2.175, 7.571], [2.095, 8.552, 6.768], [9.198, 7.397, 9.334], [8.925, 7.985, 15.222], [7.744, 0.505, 10.171], [9.296, 1.217, 6.109], [9.344, 4.608, 11.392], [3.044, 3.778, 9.522], [4.357, 10.012, 8.868], [9.771, 6.56, 8.093], [7.98, 6.471, 9.907], [6.4, 3.652, 8.06], [5.002, 7.804, 6.016], [8.697, 2.614, 5.533], [10.253, 7.487, 10.583], [8.28, 0.032, 5.559], [1.749, 10.147, 14.122], [9.928, 9.024, 12.707], [2.254, 4.775, 12.016], [9.003, 0.07, 9.169], [6.999, 0.766, 11.626], [3.483, 8.878, 10.881], [6.719, 10.214, 5.964], [3.318, 1.574, 5.705], [5.481, 2.404, 7.489], [0.278, 2.022, 13.514], [0.691, 0.874, 14.506], [8.514, 4.124, 6.09], [2.201, 0.491, 9.786], [6.064, 8.851, 5.339], [5.998, 3.642, 11.176], [5.467, 8.184, 12.539], [1.253, 4.799, 7.8], [5.27, 7.689, 14.078], [6.263, 2.825, 21.474], [8.68, 9.899, 19.08], [7.728, 2.823, 22.866], [1.443, 1.501, 15.865], [10.167, 4.618, 19.657], [1.01, 6.325, 21.477], [1.01, 9.83, 21.474], [1.013, 2.828, 21.484], [8.986, 9.838, 21.276], [3.774, 8.079, 23.233], [5.264, 2.873, 17.77], [2.348, 1.221, 19.2], [2.05, 4.187, 14.773], [6.58, 4.571, 23.296], [3.737, 9.84, 21.277], [0.875, 0.978, 17.851], [2.614, 3.3, 17.441], [3.772, 4.577, 23.243], [5.15, 8.073, 21.767], [7.733, 6.322, 22.865], [7.714, 4.458, 19.034], [1.335, 8.078, 23.286], [8.988, 2.826, 21.284], [5.144, 1.076, 21.766], [6.164, 4.749, 17.78], [3.676, 7.499, 14.342], [6.925, 4.276, 16.079], [10.394, 1.078, 21.768], [4.869, 1.004, 19.532], [6.177, 8.067, 18.008], [3.49, 9.868, 19.182], [6.586, 8.073, 23.292], [3.532, 6.323, 19.195], [5.917, 0.93, 17.416], [7.733, 9.827, 22.863], [3.71, 2.871, 19.163], [10.101, 1.055, 19.629], [2.168, 9.822, 17.578], [2.482, 6.325, 22.863], [6.26, 9.825, 21.477], [2.481, 2.827, 22.871], [9.02, 4.577, 23.24], [4.762, 9.593, 17.589], [1.328, 1.075, 23.295], [2.371, 4.536, 19.57], [4.901, 6.389, 17.648], [10.125, 8.009, 19.575], [10.179, 6.224, 17.631], [9.02, 1.075, 23.241], [7.319, 9.699, 17.446], [4.909, 4.628, 19.614], [8.812, 6.36, 19.101], [6.577, 1.076, 23.292], [2.39, 8.1, 19.399], [3.77, 1.078, 23.239], [1.332, 4.579, 23.298], [10.398, 8.078, 21.764], [8.921, 2.81, 19.202], [0.965, 7.994, 17.916], [10.396, 4.575, 21.772], [7.618, 0.408, 13.05], [8.987, 6.328, 21.28], [9.024, 8.079, 23.233], [3.74, 6.323, 21.28], [2.481, 9.83, 22.861], [3.737, 2.83, 21.285], [5.145, 4.572, 21.771], [7.615, 8.112, 19.433], [6.261, 6.321, 21.481], [1.04, 4.614, 18.078], [4.913, 8.081, 19.648], [1.417, 8.08, 15.925], [4.698, 3.489, 14.528], [7.008, 1.321, 15.818], [0.165, 4.155, 13.113], [7.648, 1.306, 18.783], [10.347, 2.845, 17.747], [5.791, 8.795, 15.147], [3.175, 2.712, 15.595], [0.214, 8.559, 14.488], [3.31, 9.432, 15.633], [7.963, 6.024, 15.094], [10.158, 9.82, 17.754], [8.414, 6.826, 12.435], [7.815, 9.917, 14.978], [2.169, 6.265, 17.705], [7.449, 6.512, 17.463], [8.751, 4.254, 14.18], [6.964, 2.923, 14.38], [9.956, 10.5, 15.104], [3.599, 5.279, 13.736], [5.924, 6.23, 14.246], [0.39, 6.732, 13.263]]}, "notes_on_the_results": {"known_limit": "Where our DFT code holds a lanthanide's 4f shell in the core, it uses pslibrary's PAW files with an added f projector. That projector was set by agreement with VASP, so a repeat in VASP isn't wholly independent. "}, "run_times": ["melt and quench of 2 cells with the learned potential PET-MAD, 64 runs (165 atoms): 2,145 to 5,283 s each on 4 vCPUs (AMD EPYC, Intel Xeon).", "r²SCAN relaxation in our DFT code, 126 runs (165 atoms): 118 to 1,327 s each on 16 vCPUs (AMD EPYC, Intel Xeon).", "HSE06 single point in our DFT code, 4 runs (165 atoms): 868 to 1,175 s each on 16 vCPUs (AMD EPYC, Intel Xeon)."]}